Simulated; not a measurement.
{"formula": "Cs2MnSe2", "space_group": "Ibam", "property": "dielectric response", "method": {"name": "r²SCAN+rVV10 finite displacements for the vibrations and the Born charges, by forces and Berry phases, and HSE06 perturbation theory for the electronic permittivity, at 0 K, in its magnetic order", "program": "dft", "known_error": "In our tests of this method on magnetic insulators in which HSE06 gave a value, most of them with a U, the electronic permittivity was typically 5% from the measured one (12 crystals, whose mean errors reached 10%), and the static one typically 7% (15, many measured at room temperature, whose mean errors reached 21%)."}, "notes": ["Perturbation theory here doesn't take r²SCAN with spin, so the electronic permittivity is HSE06's, on the same structure.", "The indices and the reflectance, at normal incidence, hold well below the gap and above the vibrations, and the polarisability is by Clausius and Mossotti's relation. A single permittivity is a mean over directions, and the single index and the reflectance follow from the mean electronic permittivity. The principal indices are listed lowest first, and the birefringence is their spread.", "Tensors have x along a and y in the plane of a and b, and a Born tensor is that of the atom at its site's listed position, with a row for each direction of the field.", "The listed frequencies are harmonic, at Γ and transverse, with each degenerate set given once. Stability away from Γ wasn't calculated.", "The remaining notes are on the crystal's structure and ground state.", "Without a U, the gap in r²SCAN+rVV10 of a compound with moments on an open d shell can be several times too narrow.", "r²SCAN+rVV10 can choose the wrong magnetic order, or give one to a crystal that really has none."], "values": {"static_permittivity": 7.27, "electronic_permittivity": 3.95, "ionic_permittivity": 3.32, "refractive_index": 1.99, "principal_refractive_indices": [1.928, 1.943, 2.088], "birefringence": 0.16, "reflectance_below_the_gap": 0.109, "electronic_polarisability_Å3_per_formula_unit": 21.1, "static_permittivity_tensor": [[7.48, 0, 0], [0, 6.56, 0], [0, 0, 7.77]], "electronic_permittivity_tensor": [[3.78, 0, 0], [0, 3.72, 0], [0, 0, 4.36]], "born_charges_e": [{"site": "Cs", "mean": 1.25, "tensor": [[1.27, 0.23, 0], [0.12, 1.27, 0], [0, 0, 1.2]]}, {"site": "Mn", "mean": 1.5, "tensor": [[1.11, 0, 0], [0, 1.06, 0], [0, 0, 2.33]]}, {"site": "Se", "mean": -2.0, "tensor": [[-1.83, -0.54, 0], [-0.49, -1.8, 0], [0, 0, -2.37]]}], "infrared_active_frequencies_cm-1": [46, 55, 75, 78, 84, 90, 103, 199, 213, 217], "permittivity_that_each_adds": [0.1, 0.21, 0.93, 0.62, 0.22, 0.37, 0.05, 0.51, 0.15, 0.15], "other_optical_frequencies_cm-1": [48, 51, 52, 53, 65, 65, 66, 66, 88, 95, 98, 119, 152, 174, 181, 181, 226], "highest_polar_longitudinal_frequency_cm-1": 234}, "structure": {"cell": {"a": 7.535, "b": 14.323, "c": 6.596}, "sites": [["Cs", "8j", 0.1612, 0.3512, 0], ["Mn", "4a", 0, 0, 0.25], ["Se", "8j", 0.1796, 0.0972, 0]], "relaxed_in": "r²SCAN+rVV10", "starting_structure": "a measured one from the Crystallography Open Database"}, "ground_state": {"method": "r²SCAN+rVV10", "program": "dft", "energy_above_hull_meV_per_atom": 0, "magnetic_order": "antiferromagnetic"}, "notes_on_the_results": {"notes": ["Of the 3.32 that the ions add to the mean permittivity, 0.93 comes from the vibration at 75 cm⁻¹ (kinetic energy 57% Se and 41% Cs), 0.62 from that at 78 cm⁻¹ (44% Cs, 39% Se and 17% Mn) and 0.51 from that at 199 cm⁻¹ (72% Mn and 28% Se). The lowest vibration that adds 0.1 or more is at 46 cm⁻¹ (90% Cs), and adds 0.10. The polar vibrations' mean frequency, weighted by what each adds and taken over inverse squares, is 82 cm⁻¹.", "The lowest optical vibration's kinetic energy is 90% Cs, and the highest one's 65% Mn and 34% Se.", "The structure's symmetry forbids piezoelectricity.", "For comparison, the crystal was relaxed again and calculated wholly in PBEsol, with a U of 3.9 eV on Mn, without dispersion forces. Its volume there is 0.7% larger. Its gap on the k-mesh is then 2.33 eV. That gives a mean electronic permittivity of 4.34 and a static one of 8.54, with the lowest vibration at 42 cm⁻¹. That relaxation, and any run in PBEsol with phonons or Berry phases, count in this record's times, but not in its values."]}, "run_times": {"this_property": ["r²SCAN+rVV10 finite-difference Γ-point phonons with their ground state (10 atoms, 48 k-points, spin-polarised): 2.5 min on 16 vCPUs (AMD EPYC).", "r²SCAN+rVV10 single point with Berry-phase polarisation, 11 runs (10 atoms, 5×5×5 k-mesh, spin-polarised): 21 to 40 s each on 16 vCPUs (AMD EPYC), summing to 6.1 min.", "HSE06 single point (10 atoms, 16 k-points, spin-polarised): 38 s on 16 vCPUs (AMD EPYC).", "HSE06 DFPT permittivity and Born charges with their ground state (10 atoms, 16 k-points, further k-points of its own for the field's response, spin-polarised): 4.6 min on 32 vCPUs (AMD EPYC).", "PBEsol+U single point (10 atoms, 32 k-points, spin-polarised): 16 s on 4 vCPUs (AMD EPYC).", "PBEsol+U relaxation (10 atoms, 32 k-points, spin-polarised, 5 steps): 31 s on 4 vCPUs (AMD EPYC).", "PBEsol+U relaxation (10 atoms, 120 k-points, spin-polarised, 2 steps): 14 s on 16 vCPUs (AMD EPYC).", "PBEsol+U single point with band energies (10 atoms, 120 k-points, bands at 61 k-points, spin-polarised): 23 s on 16 vCPUs (AMD EPYC).", "PBEsol+U single point with band energies (10 atoms, 120 k-points, bands at 11 k-points, spin-polarised): 34 s on 4 vCPUs (AMD EPYC).", "PBEsol+U DFPT Γ-point phonons, permittivity and Born charges with their ground state (10 atoms, 48 k-points, further k-points of its own for the field's response, spin-polarised): 89 s on 16 vCPUs (AMD EPYC).", "Together these used 5.6 vCPU-hours."]}}